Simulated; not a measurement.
{"film": "amorphous In–Ga–Zn oxide (In:Ga:Zn = 4:1:1)", "defect": "one H in an oxygen vacancy", "series": "Single H atoms in oxygen vacancies in amorphous In–Ga–Zn oxide (In:Ga:Zn = 4:1:1), from site to site", "method": "Plane-wave PAW DFT in our DFT code, at the one k-point (¼, ¼, ¼) and at the film's own fixed lattice. r²SCAN found the structures, with the middle of a smooth cutoff at 330 eV in the searches and then at 540 eV. HSE06, DD-PBE0 and HISS are single points at those structures, at 510 eV. DD-PBE0 has 1/ε∞ = 0.257 of exact exchange, by the film's calculated ε∞, and HISS is a double range-separated hybrid. An even number of electrons was relaxed without spin, and then tested for a lower magnetic state in r²SCAN, but in the hybrids only at saddles with a narrow gap. \"HSE06, relaxed\" is no single point, but has each structure converged again in HSE06. At each charge DFT relaxed starting structures about the site, and for a full shell that stayed there a learned potential proposed more. The lowest form at the site was taken, which needn't be the lowest in the cell. Where hops were searched, it then settled, step by step, into any lower minimum that it reaches with its electrons kept, either over less than 0.2 eV or, if that minimum is no hop away, by a way no higher than its lowest hop. Values are for the settled form unless they say otherwise. Only forms with the H on metal were searched, and a hydroxyl beside trapped electrons may lie lower. Further electrons count as the defect's if a metal within 4.2 Å of the H has a good share of them, so their trap may be a new bond beside it. Some starts at −1 moved metals or an O by 1 to 3 Å to make room for one, and how fast such a form arises is unknown. The learned potential followed up only the first round of those starts, and only where that gave a new or lower form. A formation energy has the Fermi level at the conduction edge, counts O from ½O₂ and H from ½H₂ at rest, and has Kumagai and Oba's correction for a charge's images. A level (q/q′) is the Fermi level at which those charges tie. Levels are counted from the same method's conduction edge in the perfect cell, with its atoms at rest, so a negative one is in the gap and a positive one in the band. That edge is at Γ, from a 2×2×2 mesh. Electrons that spread over more than a quarter of the atoms are the band's, and give no value. Atoms' shares and charges, lengths and harmonic wavenumbers are r²SCAN's. A free energy adds the ideal gas and three modes for each atom that comes or goes, and no other change in the film's vibrations or edges. To see whether the glass itself had relaxed, each full shell's form was undone, with any missing O put back in the best of up to 25 holes. A form one hop away wasn't, and may include such a gain. It's the end of one of the lowest few hops, and others may end lower. In, Ga and Zn count as bonded to O within 2.65, 2.35 and 2.5 Å, and to H within 2.45, 2.2 and 2.25. A bond to O is broken or made if it passes that by 0.15 Å on both sides. Coordinates are in Å from the O, the vacant site, the H or the middle of two H.", "film's_making": "The film is modelled by 7 cubic, periodic and stoichiometric cells of 174 atoms, with no surface and no hydrogen of their own. A learned potential cooled each from a melt, at 10 K/ps from 1,900 to 700 K, at no pressure. 1 more of this film's cells was dropped for beginning to crystallise. r²SCAN relaxed the cells to zero pressure, though a cube keeps a shear stress of about 1 GPa, and aged them: it put a vacancy (neutral, and +2) or a proton at each O, or a hydride beside each metal atom, relaxed, undid that and relaxed again, and kept any form that was over 0.04 eV lower with no O–O or metal–metal bond. A wider search can still find lower ones. A sputtered or ALD film isn't made so, and its structure may differ.", "known_errors": "At 34 sites r²SCAN's search was repeated with twice the effort and another seed. Of their 60 forms, 49 kept their energy within 0.05 eV. Seven came out lower, by up to 0.4 eV (about 30% of r²SCAN's gap), and four higher, by up to 0.75. Forms in five compositions were relaxed again in cells eight times as large, in r²SCAN at the lower cutoff and with no new search. Some bare vacancies then gave their electrons to the band, and fell by 0.4 to 1.5 eV (30% of r²SCAN's gap or more), so the small cell can hold forms that a film wouldn't. They were all three neutral ones whose filled level lay within 0.3 eV of the conduction edge, three of 13 from there to 0.7, and seven of nine at +1 within 0.6, but none of 13 deeper forms. With electrons kept at the defect, 39 levels moved by 0.05 eV (root mean square; 4% of that gap), and 81 formation energies by 0.06, but 20 others, in which more than five atoms move over 0.5 Å, by 0.18 (15%). At the same structures, 16 r²SCAN levels differed in VASP by 0.04 eV, and 40 formation energies by 0.07 (root mean squares; 3 and 5% of the gap). From each method's conduction edge, 29 levels lay on average 0.57 eV higher in r²SCAN than in the RPA with G₀W₀'s edge, and 0.40 higher in HSE06 (19 and 14% of G₀W₀'s gap). DD-PBE0's and HISS's differed from the RPA's by 2 and 5% of it (root mean squares), though their gaps are 17% wider. Those tests were made before starts that rearrange the film were added at −1. With about twice the starts, that form's energy then stayed within 0.05 eV at 11 of 16 sites, fell at two, by up to 0.7 eV (about half of r²SCAN's gap), and rose at three, by up to 0.5. In cells eight times as large, 20 forms with two electrons trapped beside one H were relaxed again too. Five of the nine whose filled level lay over r²SCAN's conduction edge or within 0.3 eV of it gave them to the band, but none of 11 deeper ones. With their electrons kept, their levels moved by 0.05 eV (root mean square; 3% of r²SCAN's gap). ", "lab_check": "We found no measured thermodynamic level or formation energy of this defect in an amorphous film, so those and their trends with composition are unchecked. In crystalline ZnO, r²SCAN makes H on an O site a shallow donor, as is observed. Five of hydrogen's harmonic wavenumbers in crystalline ZnO and In₂O₃ were 5.3% from measured ones in r²SCAN (root mean square, with the stretches' anharmonicity taken out), which just misses our bar of 5%. This defect's two were 8% low and 5% high. HSE06's gap of amorphous InGaZnO₄ is 21% under measured ones, and DD-PBE0's and HISS's are 8 to 9% over.", "cell": {"atoms": "In48 Ga12 Zn12 O102", "side_Å": 13.23, "film's_density_g/cm³": 6.37}, "site": "cell 2, site 171 (In3Ga), an O that was chosen at random, apart from its cell's others", "that_O_in_the_perfect_film": {"its_metals_(and_how_many_O_each_has)": "Ga at 2.07 Å (5 O), In at 2.18 Å (6 O), In at 2.19 Å (6 O), In at 2.20 Å (6 O)", "Bader_charge_e": -1.31, "electron's_potential_energy_over_the_mean_at_O_eV": 0.27, "atoms_within_3.5_Å_xyz": "O 0.00 0.00 0.00; Ga 1.57 1.21 -0.57; In 0.96 -0.87 1.75; In -1.73 -1.09 -0.78; In -1.11 1.67 0.89; O -0.15 -2.45 -1.08; O 0.35 2.65 -0.31; O 0.25 1.12 2.48; O 2.51 0.62 0.99; O 1.95 0.10 -2.00; O -2.80 0.37 0.51; In 1.81 -1.89 -1.54; O -2.31 0.48 -2.19; O 2.48 -2.03 0.46; O -0.68 -1.61 2.85"}, "cell's_gap_eV": {"r²SCAN": 1.15, "HSE06": 2.21, "DD-PBE0": 2.96, "HISS": 3.09, "HSE06, relaxed": 2.27}, "calculated_static_permittivity_in_the_correction": 14.0, "charges": [{"charge": "+1", "starting_structures": "28", "hydrogen_is": "H on metal", "hydrogen": [{"nearest_O_Å": 2.467, "its_metals": "In at 2.02 Å (5 O), In at 2.14 Å (5 O), In at 2.30 Å (5 O)", "Bader_charge_e": -0.51}], "from_the_chosen_site_Å": 0.31, "film's_change": {"furthest_move": "O by 0.40 Å", "bonds_broken": "1 Ga–O", "bonds_made": "1 In–O"}, "atoms_within_3.5_Å_xyz": "H 0.00 0.00 0.00; In 1.08 -0.70 1.56; In -1.67 -0.92 -0.96; In -1.01 1.95 0.68; O 0.01 -2.14 -1.23; O 0.34 1.31 2.21; Ga 1.99 1.55 -0.75; O -2.62 0.57 0.34; O 0.55 2.68 -0.51; O 2.64 0.79 0.82; O 2.11 0.37 -2.14; O -0.56 -1.43 2.64; In 1.98 -1.64 -1.79; O 2.59 -1.80 0.23; O -2.11 0.72 -2.31; O -2.30 -2.37 0.60", "H's_wavenumbers_cm⁻¹": [1080, 857, 733], "formation_energy_eV": {"r²SCAN": 2.78, "HSE06": 2.68, "DD-PBE0": 3.02, "HISS": 3.2, "HSE06, relaxed": 2.72}, "of_which_the_images'_correction_in_r²SCAN_eV": 0.09, "to_add_for_a_free_energy_eV": {"for its H, against 0.05 bar of H₂": {"100 °C": 0.28, "250 °C": 0.4}, "note": "Those two gases can't be in equilibrium together. In H₂, water sets a far lower potential for O, which wasn't calculated."}}, {"charge": "0", "starting_structures": "5, of which 4 gave electrons to the conduction band", "hydrogen_is": "H on metal", "hydrogen": [{"nearest_O_Å": 2.539, "its_metals": "In at 2.01 Å (5 O), In at 2.23 Å (4 O), In at 2.24 Å (4 O)", "Bader_charge_e": -0.49}], "trapped_electrons": {"of_the_highest_filled_level": "In with 4 O has 18% (and gains 0.44 e), In with 4 O has 12% (and gains 0.29 e)", "closest_of_those_metals": "In–In at 3.33 Å, against 3.29 in the perfect film"}, "from_the_chosen_site_Å": 0.43, "film's_change": {"furthest_move": "O by 1.97 Å", "move_over_0.5_Å": "6 O, 2 In and 1 Zn", "bonds_broken": "6 In–O", "bonds_made": "4 In–O, 1 Ga–O and 1 Zn–O"}, "trapped_electrons'_Kohn–Sham_level_eV": {"r²SCAN": 0.02, "HSE06": -0.42, "DD-PBE0": -1.12, "HISS": -0.91, "HSE06, relaxed": -0.5}, "formation_energy_eV": {"r²SCAN": 6.15, "HSE06": 5.93, "DD-PBE0": 5.96, "HISS": 6.35, "HSE06, relaxed": 5.94}}, {"charge": "−1", "starting_structures": "108, of which 92 gave electrons to the conduction band, 3 trapped their charge elsewhere in the film and 1 went to another place or bonding", "hydrogen_is": "H on metal", "hydrogen": [{"nearest_O_Å": 2.393, "its_metals": "In at 1.79 Å (5 O)", "Bader_charge_e": -0.47}], "trapped_electrons": {"of_the_highest_filled_level": "In with 4 O has 18% (and gains 0.70 e), In with 4 O has 16% (and gains 0.54 e)", "closest_of_those_metals": "In–In at 2.99 Å, against 3.29 in the perfect film"}, "from_the_chosen_site_Å": 0.82, "film's_change": {"furthest_move": "O by 1.95 Å", "move_over_0.5_Å": "5 O, 1 In, 1 Zn and 1 Ga", "bonds_broken": "6 In–O, 1 Ga–O and 1 Zn–O", "bonds_made": "4 In–O, 1 Ga–O and 1 Zn–O"}, "atoms_within_3.5_Å_xyz": "H 0.00 0.00 0.00; In 0.56 -0.30 1.67; O -0.75 -1.68 -1.53; Ga 1.48 1.86 -0.74; In 1.31 -1.36 -1.63; In -2.31 -0.36 -0.97; O 2.17 1.20 0.84; O 2.23 -1.51 0.24; O 1.58 0.64 -2.11; In -1.60 2.13 0.54; O -0.22 1.69 2.17; O 0.02 2.97 -0.53; O -1.18 -1.04 2.64", "H's_wavenumbers_cm⁻¹": [1552, 751, 648], "trapped_electrons'_Kohn–Sham_level_eV": {"r²SCAN": -0.35, "HSE06": -0.92, "DD-PBE0": -1.64, "HISS": -1.47, "HSE06, relaxed": -1.0}, "formation_energy_eV": {"r²SCAN": 6.24, "HSE06": 5.73, "DD-PBE0": 5.42, "HISS": 5.75, "HSE06, relaxed": 5.7}, "of_which_the_images'_correction_in_r²SCAN_eV": 0.01, "to_add_for_a_free_energy_eV": {"note": "Those two gases can't be in equilibrium together. In H₂, water sets a far lower potential for O, which wasn't calculated."}}], "level_(+1/−1)_from_the_conduction_edge_eV": {"r²SCAN": 1.73, "HSE06": 1.53, "DD-PBE0": 1.2, "HISS": 1.27, "HSE06, relaxed": 1.49}, "stable_charge_at_the_conduction_edge,_before_any_hop": {"r²SCAN": "+1", "HSE06": "+1", "DD-PBE0": "+1", "HISS": "+1", "HSE06, relaxed": "+1"}, "those_methods_agree_on_it": true, "formation_energy_of_this_site's_vacancy_with_no_H,_before_any_settling_elsewhere,_by_charge_eV": {"+2": {"r²SCAN": 2.53, "HSE06": 2.57, "DD-PBE0": 3.24, "HISS": 3.5, "HSE06, relaxed": 2.64}}, "energy_of_filling_it_from_H₂,_for_each_H,_with_electrons_at_the_conduction_edge_eV": {"from charge +2 to +1": {"r²SCAN": 0.25, "HSE06": 0.11, "DD-PBE0": -0.23, "HISS": -0.3, "HSE06, relaxed": 0.08}}, "notes": ["At charge 0, in r²SCAN, HSE06 and relaxed HSE06, the highest filled level lies over the conduction edge or within 0.6 eV of it, so in a larger cell the band may take its electrons.", "At charge −1, a start whose charge was trapped further off, and so doesn't count as this defect's, lay 1.1 eV lower in the search.", "At charge −1, a start in which the vacancy or its H went to another place or bonding lay 1.2 eV lower in the search.", "At charge −1, the film doesn't go back once the defect is undone, but in r²SCAN stays 0.25 eV over where it began."], "note_on_the_runs": "A run of rough relaxations has up to four, with the time of all and the steps of the longest.", "run_times": ["rough r²SCAN relaxations of a search, in our DFT code, 15 runs (174 atoms): 50 to 408 s each on 8 vCPUs (AMD EPYC, Intel Xeon).", "relaxations with a learned potential, and not DFT (174 atoms): 8 s on one shared H100.", "rough r²SCAN relaxations of a search, in our DFT code, 43 runs (174 atoms): 266 to 2,319 s each on 4 vCPUs (AMD EPYC, AMD EPYC 9755, Intel Xeon).", "r²SCAN relaxation and single point, in our DFT code, 6 runs (174 atoms): 250 to 494 s each on 8 vCPUs (AMD EPYC, AMD EPYC 9755).", "single points in HSE06, DD-PBE0, HISS, with the search for lower states, in our DFT code, 2 runs (174 atoms): 52 to 53 s each on one H200.", "HSE06 relaxation and single point, in our DFT code, 2 runs (174 atoms): 22 to 27 s each on one H200.", "r²SCAN force constants by finite differences, in our DFT code, 3 runs (174 atoms): 244 to 414 s each on 8 vCPUs (AMD EPYC, AMD EPYC 9755).", "single points in HSE06, DD-PBE0, HISS, with the search for lower states, in our DFT code, 2 runs (174 atoms): 40 to 153 s each on one H100.", "HSE06 relaxation and single point, in our DFT code, 2 runs (174 atoms): 24 to 69 s each on one H100.", "the molecule O₂ in each method, in our DFT code (2 atoms): 58 s on one H200.", "the molecule H₂ in each method, in our DFT code (2 atoms): 136 s on one H200.", "single points in r²SCAN, HSE06, DD-PBE0, HISS, with the search for lower states, in our DFT code (174 atoms): 131 s on one H200.", "single points in HSE06, with the search for lower states, in our DFT code (174 atoms): 41 s on one H200."]}